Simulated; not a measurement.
{"fragment": "Zr(CH3)Cp2", "formula": "ZrC11H13", "abbreviations": {"Cp": "cyclopentadienyl, C5H5"}, "face": "ZrSi₂(021)", "about": "Part of a network of reactions for the thermal atomic layer deposition of ZrSi2 on itself. The slab was cut from the crystal at rev-vdW-DF2's lattice (a = 3.698, b = 14.789, c = 3.674 Å), and is 8.9 Å thick, with its lowest 56% of atoms held and Si outermost. In rev-vdW-DF2 it had the lowest surface energy, by only 2.8%, of 36 endings of 9 low-index faces that aren't polar, each in its smallest cell, at chemical potentials midway between those of the film's equilibria with its two neighbouring solids. In rev-vdW-DF2's tests of this slab with Cl, CO and an adatom, a finer k-mesh than the energies' moved an energy of adsorption by up to 0.02 eV (1.3%), a wider cell (where the site was the same) by 0.03 eV (2.3%), and more held layers by 0.10 eV (7.1%), where the percentages are of those energies' mean size. By rev-vdW-DF2's static energies this ending would take up more Si even at the film's Si-poor limit, so a lone fragment here binds to a face that would probably be partly covered.", "method": "Plane-wave PAW DFT. rev-vdW-DF2 made the structures and vibrations, from starts that learned potentials proposed, and r²SCAN+rVV10, optB88-vdW and RPBE are single points on those structures. optB88-vdW is close kin to rev-vdW-DF2, so their agreement shows little, and RPBE has no dispersion, so it binds large fragments too weakly. A star marks what is adsorbed. Each fragment is alone in its cell on a clean face, where a film that grows is crowded and rough. Energies are electronic, with no zero-point energy unless they say so. The slab is Zr30Si60, with its lowest 50 atoms held, in a cell of 1.53 nm² by 27.5 Å, with a dipole correction. Its k-mesh is 2×2 shifted for structures and 2×2 shifted for energies, which are extrapolated from a Gaussian smearing of 0.2 eV. Each energy had a search for lower electronic states. rev-vdW-DF2's also tested for a magnet, and the other methods have spin only where it found one. Free molecules and solids were relaxed in rev-vdW-DF2 too, in cells and meshes of their own, and each method has one cutoff for them and the slab. Atoms count as bonded within 1.22 times the sum of their covalent radii plus 0.1 Å, and hollows of different stacking aren't told apart. Wavenumbers are with the slab held still, so by the reduced mass the stretch of a bond to one of its atoms is too low, by up to about half where that atom is much the lighter.", "search": "The learned potential PET-MAD relaxed 112 starts, which were made by docking it at random sites. It then tried 96 changes to the lowest. Another learned potential relaxed 144 more starts. DFT relaxed 4 of the proposed structures.", "known_errors": ["Against 9 binding energies of H, O and small molecules on Ru, Rh and Ir, derived from measurements, the mean absolute error was 0.33 eV (29% of the mean size) in rev-vdW-DF2, 0.49 (43%) in r²SCAN+rVV10, 0.33 (29%) in optB88-vdW and 0.29 (25%) in RPBE. In rev-vdW-DF2, all of them were too strong. RPBE's error is mostly that of NH₃ and two alkanes, which it binds too weakly or not at all. In rev-vdW-DF2, 7 differences between them of over 0.2 eV (0.61 on average) were 25% off, and 100% had the right sign. So rev-vdW-DF2 missed our pass mark (0.2 eV and 25%, with differences under 50% off and 85% right in sign). Trends between faces are barely tested. No measured case had a halogen, a precursor or a large ligand, or was on Mo or a compound.", "In all 26 whole reactions that were checked against tabulated enthalpies (of metal halides, carbonyls and RuO₄), all four methods put the way from the gaseous precursor to the film too far uphill, by a mean 1.6 to 1.9 eV a molecule (47% to 57% of the mean size). Their spread doesn't show this error, and how it's shared among the steps is unknown.", "A random 75 early fragments were searched again, about three times as hard and from another seed. In rev-vdW-DF2 that found a state over 0.1 eV lower (3% of a mean formation energy) in 6 of them, by at most 0.8 eV. The larger ones among them had had about 50 to 65 starts on PET-MAD, where later ones have 112."], "first_starts_that_became_something_else_on_PET-MAD": {"ZrCp2* + CH3*": 6, "Zr(cyclo[CCHCHCHCH])(CH3)(Cp)* + H*": 2, "ZrH(cyclo[CCHCHCHCH])(CH3)(Cp)*": 1}, "formation_energy_eV": {"reaction": "Zr(solid) + 11 CH4(g) → Zr(CH3)Cp2* + 15.5 H2(g)", "rev-vdW-DF2": 8.77, "r²SCAN+rVV10": 9.86, "optB88-vdW": 8.67, "RPBE": 12.01, "range": "3.34 eV, 34% of their mean size (1.19 eV without RPBE)", "signs": "agree"}, "in_rev-vdW-DF2": {"bonded": "Zr to 2 Si; C to 1 Si and 1 Zr", "bonds_to_the_slab_Å": {"Zr1–Si(s)": [2.91, 3.0], "C2–Si(s)": [1.96], "C2–Zr(s)": [2.81]}, "own_bonds_Å": {"Zr1–C2": 2.82, "Zr1–H3": 2.2, "Zr1–C6": 2.54, "Zr1–C8": 2.51, "C6–C8": 1.42, "Zr1–C10": 2.53, "C8–C10": 1.42, "Zr1–C12": 2.53, "C10–C12": 1.42, "Zr1–C14": 2.56, "C6–C14": 1.41, "C12–C14": 1.42, "Zr1–C16": 2.51, "Zr1–C18": 2.53, "C16–C18": 1.42, "Zr1–C20": 2.55, "C18–C20": 1.41, "Zr1–C22": 2.54, "C20–C22": 1.42, "Zr1–C24": 2.52, "C16–C24": 1.42, "C22–C24": 1.41}, "bader_charge_e": -0.01, "bader_charges_e": {"Zr1": 1.71, "C2": -0.78, "C6": -0.18, "C8": -0.16, "C10": -0.12, "C12": -0.15, "C14": -0.14, "C16": -0.2, "C18": -0.15, "C20": -0.13, "C22": -0.14, "C24": -0.15}, "work_function_eV": {"clean": 4.93, "with_it": 3.64}, "d_band_centre_of_the_bonded_atoms_when_clean_eV": 1.31, "largest_move_of_a_slab_atom_Å": 0.21, "wavenumbers_cm-1": "51 54 58 82 88 105 112 127 149 186 237 243 257 269 299 306 315 320 456 585 589 595 599 693 722 775 783 798 801 808 819 826 829 831 833 883 893 903 909 996 997 1007 1010 1037 1042 1053 1060 1125 1127 1235 1239 1261 1333 1351 1357 1364 1366 1416 1417 1420 1423 1428 2596 2810 2923 3081 3113 3121 3128 3133 3134 3136 3144 3154 3165", "poses_and_their_eV_above_it_on_the_structures_mesh": [["Zr to 2 Si; C to 1 Si and 1 Zr", 0.0], ["Zr to 1 Si and 1 Zr; C to 1 Si and 1 Zr; H to 1 Zr (×2)", 0.04], ["Zr to 2 Si and 1 Zr; C to 1 Si", 0.11]], "structure_Å": "Zr1 0.00 0.00 2.17; C2 1.64 2.04 1.14; H3 1.40 1.70 2.19; H4 1.25 3.08 1.14; H5 2.75 2.05 1.20; C6 1.81 -1.78 2.15; H7 2.16 -2.27 1.25; C8 0.76 -2.24 2.99; H9 0.14 -3.12 2.82; C10 0.74 -1.40 4.13; H11 0.10 -1.52 5.00; C12 1.74 -0.40 3.97; H13 1.98 0.39 4.68; C14 2.41 -0.65 2.74; H15 3.24 -0.10 2.32; C16 -1.97 1.56 2.27; H17 -2.34 2.08 1.39; C18 -1.02 2.07 3.19; H19 -0.52 3.03 3.11; C20 -0.90 1.15 4.26; H21 -0.27 1.26 5.13; C22 -1.77 0.05 3.98; H23 -1.94 -0.81 4.61; C24 -2.43 0.30 2.75; H25 -3.19 -0.32 2.29; Si(s) 0.98 1.09 -0.44; Si(s) -1.40 -1.63 0.21; Zr(s) 2.88 3.20 -1.10"}, "run_times": ["a search for a fragment's poses with the learned potential PET-MAD (115 atoms): 1,042 s on 16 vCPUs (AMD EPYC).", "relaxations with a learned potential, and not DFT (115 atoms): 31 s on one shared H100.", "rev-vdW-DF2 relaxation of a slab, 5 runs (90 to 115 atoms): 52 to 416 s each on 16 vCPUs (AMD EPYC, Intel Xeon).", "rev-vdW-DF2 single point on a slab, with a search for lower electronic states, 4 runs (90 to 115 atoms): 38 to 964 s each on 16 vCPUs (AMD EPYC, Intel Xeon).", "r²SCAN+rVV10 single point on a slab, with a search for lower electronic states, 2 runs (90 to 115 atoms): 129 to 356 s each on 16 vCPUs (AMD EPYC, Intel Xeon).", "optB88-vdW single point on a slab, with a search for lower electronic states, 2 runs (90 to 115 atoms): 42 to 44 s each on 16 vCPUs (AMD EPYC, Intel Xeon).", "RPBE single point on a slab, with a search for lower electronic states, 2 runs (90 to 115 atoms): 39 to 64 s each on 16 vCPUs (AMD EPYC).", "rev-vdW-DF2 force constants of an adsorbate by finite differences in the DFT code, 5 runs (115 atoms): 745 to 1,215 s each on 16 vCPUs (Intel Xeon)."]}